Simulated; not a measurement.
{"formula": "Mg6Ag5Bi", "space_group": "Immm", "property": "orbital make-up of the electronic states", "method": {"name": "r²SCAN, with Löwdin's projections of the states", "program": "our DFT code", "known_error": "In our tests on 61 crystals, our DFT code and VASP agreed within 0.05 eV on a centre and 1 point on a share nine times in ten, but another choice of orbitals often changes a share by 10 to 60% of itself, and typically moves a centre by 0.1 eV, or by 0.3 for an early metal's d and 0.7 for a metal's p."}, "notes": ["Our DFT code projects the states on free atoms' orbitals, made orthogonal by Löwdin's method, and our own script averages over energy, so counts and shares are approximate.", "A shell's centre is the mean energy of the middle 80% of its filled states, over all its element's atoms, and its marks are the means around their 10% and 90% points. Its count includes its share of the bonds, so a formally empty shell has one too.", "Energies are from the Fermi level, and states are counted down to −12 eV, or −17 for Bi 6s and Bi 6p. A shell may have gaps between its marks, so its centre is a mean and needn't be a level. Weight in a distant band can pull a mark far out, and the centre too.", "Densities of states are of both spins, and are converged to about 5%, except beside narrow peaks and in dips. Those at the Fermi level are averaged over about 0.1 eV, so beside a steep edge they take in its tail.", "These states are calculated without spin–orbit coupling, which would split Bi 6p."], "caution": "Some of these results are doubtful; see the notes after them.", "values": {"filled_shells": {"Ag 4d": {"electrons_per_atom": 9.9, "centre_eV": -5.41, "lower_mark_eV": -6.0, "upper_mark_eV": -4.8}, "Bi 6s": {"electrons_per_atom": 1.9, "centre_eV": -11.6, "lower_mark_eV": -12.2, "upper_mark_eV": -5.5}, "Bi 6p": {"electrons_per_atom": 4.5, "centre_eV": -3.52, "lower_mark_eV": -6.2, "upper_mark_eV": -1.1}}, "states_at_the_fermi_level_per_eV_per_atom": 0.28, "mean_states_per_eV_per_atom_in_ranges_from_the_fermi_level": {"−1.5 to 0 eV": 0.28, "−0.3 to 0 eV": 0.28, "0 to 0.3 eV": 0.29, "0 to 1.5 eV": 0.27}, "shares_at_the_fermi_level_percent": {"Bi 6p": 10, "Ag 4d": 4, "Bi 6s": 1, "the rest": 86}, "states_at_the_fermi_level_per_eV_per_atom_of_its_element": {"Ag 4d": 0.024, "Bi 6s": 0.027, "Bi 6p": 0.33}}, "structure": {"cell": {"a": 4.725, "b": 6.904, "c": 14.258}, "sites": [["Mg", "4g", 0, 0.2249, 0], ["Mg", "8l", 0, 0.261, 0.3259], ["Ag", "2b", 0, 0.5, 0.5], ["Ag", "4i", 0, 0, 0.1671], ["Ag", "4j", 0.5, 0, 0.3334], ["Bi", "2c", 0.5, 0.5, 0]], "relaxed_in": "r²SCAN", "starting_structure": "a calculated one from the Alexandria database"}, "ground_state": {"method": "r²SCAN", "program": "our DFT code", "energy_above_hull_meV_per_atom": 67, "magnetic_order": "none"}, "notes_on_the_results": {"notes": ["Within 1.5 eV of the Fermi level the density of states, per eV and atom and averaged over about 0.1 eV, is highest (0.31) at −1.45 eV. Within 1.5 eV of the Fermi level it is lowest (0.23) at +1.25 eV.", "The rest of the states lies in shells that aren't named, such as most elements' outer s, or in no orbital, as between the atoms. At the Fermi level it is so large that the named shells are a poor description. Most metals' empty p shells aren't projected on, so their neighbours' counts and shares take in part of that weight."]}, "run_times": {"this_property": ["Our DFT code, r²SCAN single point with density of states (12 atoms, 8×8×8 k-mesh, 15×15×15 k-mesh for the density of states): 64 s on 16 vCPUs (AMD EPYC)."]}}